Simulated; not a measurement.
{"formula": "AgCrS2", "space_group": "R-3m", "property": "band gap", "method": {"name": "HSE06, without phonons or spin–orbit coupling", "program": "our DFT code", "known_error": "In our tests on 44 magnetic insulators of 3d metals, HSE06 missed the measured gap, mostly an edge of absorption, by 0.7 eV on average, and was usually too wide."}, "notes": ["Whether the gap is direct is judged in the zone of the magnetic cell, which is twice as large as the crystal's primitive cell and folds its bands.", "HSE06 can open a false gap in a magnetic chalcogenide, pnictide or intermetallic compound of V, Cr, Fe, Co or Ni that is really a metal, or make a real gap far too wide: in one of our tests three times the measured one.", "The remaining notes are on the crystal's structure and ground state.", "r²SCAN can choose the wrong magnetic order, or give one to a crystal that really has none."], "structure": {"cell": {"a": 3.528, "c": 21.802}, "sites": [["Ag", "3a", 0, 0, 0], ["Cr", "3b", 0, 0, 0.5], ["S", "6c", 0, 0, 0.1083]], "relaxed_in": "r²SCAN", "starting_structure": "a calculated one from the Alexandria database"}, "values": {"band_gap_eV": 1.97, "gap_type": "indirect", "least_direct_gap_eV": 2.52}, "ground_state": {"method": "r²SCAN", "program": "our DFT code", "energy_above_hull_meV_per_atom": 0, "band_gap_eV": 1.35, "magnetic_order": "antiferromagnetic"}, "repeats": [{"of": "relaxation and ground state", "report": ["VASP relaxed AgCrS₂ again in r²SCAN, from our DFT code's structure but with its own starting spins, with VASP's own PAW files and energies of the elements. Our DFT code's values are in brackets.", "It has space group R-3m, with a = 3.526 Å (3.528 Å), c = 21.793 Å (21.802 Å).", "Formation energy: −0.754 eV per atom (−0.745).", "Volume: 19.56 Å³ per atom (19.58).", "Gap in HSE06: 1.99 eV (1.97).", "Gap in r²SCAN: 1.37 eV (1.35).", "Net moment: 0.00 μB per formula unit (0.00).", "Largest site moment: 2.74 μB (2.75).", "Magnetism: antiferromagnetic, with no net moment. Spins are parallel out to 7.05 Å, and opposed in all of the Cr–Cr pairs at 7.54 Å and in all at 8.33 Å. The spins form alternating (001) layers, 7.3 Å apart. The moments within atomic spheres, whose radii are about 0.4 of each atom's shortest bond and so grow with it, are Cr ±2.74, S ±0.06 μB.", "This is the lowest state found from eight collinear starts. On the structure relaxed from parallel spins, rougher runs with fewer k-points give the states these energies in meV per Cr, by the share of Cr–Cr pairs that are opposed: this order (none at 3.53 Å and all at 7.54 Å), −3.8; none at 3.53 Å and half at 7.54 Å, −2.4; parallel, 0; 1/3 at 3.53 Å and 1/6 at 7.54 Å, +4.9. With the full k-points, and relaxed only where that promised a gain, this state lies 4.2 meV per Cr below parallel spins. Relaxing this order promised next to no gain, so its structure is the one to which the parallel start relaxed. The list leaves out further states, from +14.0 up.", "For the gap, VASP ran HSE06 on a coarse k-mesh. Its gap is corrected by the change in our DFT code's from that mesh to the ground state's, which is +0.01 eV."], "run_times": {"this_calculation": ["The learned potential PET-OMat, finite-difference Hessian to precondition DFT's relaxation, 2 runs: 13 s (16 atoms) and 14 s (4 atoms) on 4 vCPUs (AMD EPYC).", "Our DFT code, HSE06 single point with band energies (8 atoms, 16 k-points, bands at 2 k-points, spin-polarised): 17 s on 16 vCPUs (AMD EPYC)."]}}], "run_times": {"this_property": ["Our DFT code, HSE06 single point with band energies (8 atoms, 49 k-points, bands at 5 k-points, spin-polarised): 27 s on 16 vCPUs (AMD EPYC)."]}}